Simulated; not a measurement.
{"formula": "CaV2(P2O7)2", "space_group": "P-1", "property": "effective masses", "method": {"name": "r²SCAN+U without spin–orbit coupling or phonons, as the bare bands' conductivity masses, averaged over each edge's carriers at 300 K", "program": "The DFT code and BoltzTraP2 26.3.1"}, "notes": ["A carrier's mass is the harmonic mean over directions.", "The distance to the next band is the least at one k-point, among the states within 0.1 eV of the edge.", "A density-of-states mass is that of one band with both spins which would hold as many carriers.", "The moments are held in their order, which a real crystal may have lost at 300 K. Another order, even of nearly the same energy, can halve or double a heavy mass.", "Values are capped at 50 mₑ. A heavier mass is only rough, and the interpolation's noise can make it far too light.", "These masses can depend strongly on the U, and with the same U two codes differed by a quarter in one of our tests. Real carriers in such a crystal may hop as small polarons, which are left out.", "Coordinates of k are in the reciprocal axes of the conventional cell.", "The remaining notes are on the crystal's structure and ground state.", "In our tests on oxides, the gap in r²SCAN with a U missed measured ones by 0.5 eV on average, and was about as often too wide as too narrow.", "r²SCAN+U can choose the wrong magnetic order, or give one to a crystal that really has none."], "caution": "Some of these results are doubtful; see the notes after them.", "structure": {"cell": {"a": 4.793, "b": 7.057, "c": 7.834, "alpha": 89.27, "beta": 87.98, "gamma": 72.95}, "sites": [["Ca", "1a", 0, 0, 0], ["V", "1b", 0, 0, 0.5], ["V", "1e", 0.5, 0.5, 0], ["P", "2i", 0.0318, 0.3848, 0.2478], ["P", "2i", 0.3855, 0.2145, 0.7142], ["O", "2i", 0.0828, 0.2138, 0.3686], ["O", "2i", 0.1106, 0.661, 0.9147], ["O", "2i", 0.1808, 0.0836, 0.7243], ["O", "2i", 0.1973, 0.4336, 0.662], ["O", "2i", 0.307, 0.4416, 0.2074], ["O", "2i", 0.3859, 0.8365, 0.4265], ["O", "2i", 0.5047, 0.2255, 0.8929]], "relaxed_in": "r²SCAN+U (U = 1 eV on V)", "starting_structure": "a guess, made by putting other elements into another crystal's structure, and relaxing or resizing it with learned potentials"}, "values": {"electron_mass_mₑ": 37, "electron_masses_by_direction_mₑ": {"at 10° from [11−1]": 18, "at 24° from [1−10]": "over 50", "at 10° from [011]": "over 50"}, "electron_density_of_states_mass_mₑ": 16, "effective_density_of_conduction_states_at_300_K_per_cm3": 1.6e+21, "conduction_bottom_at": "zone-boundary point k = (0.5, 0.5, 0)", "distance_to_the_next_conduction_band_of_its_spin_eV": 0.22, "distance_to_the_conduction_bottom_of_the_other_spin_eV": 1.29, "hole_mass_mₑ": 13, "hole_masses_by_direction_mₑ": {"along [1−1−1]": 6.0, "at 20° from [110]": 29, "at 25° from [1−11]": 42}, "hole_density_of_states_mass_mₑ": 6.3, "effective_density_of_valence_states_at_300_K_per_cm3": 4e+20, "valence_top_at": "zone-boundary point k = (0.5, 0.5, 0)", "distance_to_the_next_valence_band_of_its_spin_eV": 0.06, "distance_to_the_valence_top_of_the_other_spin_eV": 1.96}, "ground_state": {"method": "r²SCAN+U", "program": "dft", "energy_above_hull_meV_per_atom": 0, "magnetic_order": "ferromagnetic", "kind_of_order_is_decided_in_this_method": false}, "notes_on_the_results": {"notes": ["Electrons, whose edge lies at the zone-boundary point k = (0.5, 0.5, 0): 17.5 mₑ at 10° from [11−1], 54 at 24° from [1−10] and 210 at 10° from [011], with a harmonic mean of 37.2. Their density-of-states mass, that of one band with both spins which would hold as many carriers as all their valleys do, is 16.0 mₑ. At the edge's own wavevector, the next band of its spin lies 0.31 eV higher. Among the states within 0.1 eV of the edge, that vertical distance falls to about 0.22 eV. The other spin's edge lies about 1.29 eV higher.", "The gap of these bands, 1.48 eV, is well under HSE06's, 3.14, but HSE06 can overstate the gaps of such compounds, so either may be the nearer.", "The remaining notes are on the crystal's structure and ground state.", "The magnetic order is undecided, since the lowest states are too close to rank with confidence.", "The gap depends on the order: in r²SCAN+U and on the same k-points, another state, with opposed spins and no net moment, has a gap that is 0.08 eV wider."], "on_the_method": {"known_error": "We have no test on magnets or on bands as narrow as its electrons' and holes', whose masses depend strongly on the functional and the U, and whose real carriers often hop as small polarons."}}, "run_times": {"this_property": ["r²SCAN+U single point with band energies, 5 runs (21 atoms, 192 k-points, spin-polarised): from 27 s (bands at 1 k-point) to 57 s (bands at 320 k-points) on 16 vCPUs (AMD EPYC), summing to 4.0 min.", "BoltzTraP2, band interpolation and Boltzmann transport (21 atoms, 5 bands, 364 irreducible k-points): 4 s on 4 vCPUs (AMD EPYC).", "Together these used 64 vCPU-minutes."]}}